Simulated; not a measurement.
{"series": "Core levels of the products of the adsorption of compounds of Co on Ir(111), with a quarter layer of O in fcc hollows (2×2)", "what_changes": "the ligands", "about": "These values are gathered from the members' own records, and the series may have further members that aren't given here. A pair of members is compared in the methods that have both. The methods disagree on it if two put it in opposite orders, each by more than any stated margin, and it's otherwise too close to tell if one is within that margin. Signs are counted likewise. A percentage is null where the mean size is within the margin. Agreement between methods doesn't show that they're right.", "quantities": [{"quantity": "Co 2p3/2 binding energy from the Fermi level, in eV", "methods_and_checks": ["Plane-wave PAW DFT in VASP 6.6.1, as the difference of total energies with and without a core hole, corrected on a surface for the hole's periodic images. Each functional takes the same structure, which r²SCAN+rVV10 in our DFT code relaxed, mostly from a learned potential's proposal. Each element's binding energies are tied to one measured line, so the functionals' agreement on their size shows little, and it's their changes between members that test them. The runs have a frozen core, and on our test molecules r²SCAN's 2p shifts of Al, Si, P and S were on average 6 to 7% larger than all-electron PySCF's, by up to 0.6 eV, and some metals' were off by as large a share or more. A small shift whose initial- and final-state parts nearly cancel can be off by a larger one. A member with unlike atoms of an element gives the sort that its note names. Unless the quantity names an element, that atom can be of another element from one member to the next, as the one that binds comes first. Outside metals each face has its own zero, its vacuum level, so a change of binding energy between faces includes that of their potentials, and spectra wouldn't show it as it stands. Members can differ in their site and coverage, and their own records have the known errors."], "members": [{"member": "Co(CO)3(NO)", "note": "2p3/2 of Co in C3CoNO4, bonded to N, 2 C and O, and to Ir of the surface; its sort is unchecked against measurements", "r²SCAN": 778.95, "RPBE": 778.94, "PBEsol": 778.96}, {"member": "CoCp(CO)2", "note": "2p3/2 of Co in C6H5CoO, bonded to 6 C, and to 2 Ir of the surface; its sort is unchecked against measurements", "r²SCAN": 778.89, "RPBE": 778.86, "PBEsol": 778.88}], "agreement": {"margin": 0.1, "all methods": {"on_each_member's_sign": {"agree": 2, "disagree": 0}, "on_each_pair's_order": {"agree": 0, "disagree": 0, "too_close_to_tell": 1}}, "RPBE against r²SCAN": {"on_each_member's_sign": {"agree": 2, "disagree": 0}, "on_each_pair's_order": {"agree": 0, "disagree": 0, "too_close_to_tell": 1}, "mean_difference": -0.02, "mean_absolute_difference_as_percent_of_the_mean_size": 0.0, "mean_absolute_difference_in_changes_between_members_as_percent_of_their_mean_size": null}, "PBEsol against r²SCAN": {"on_each_member's_sign": {"agree": 2, "disagree": 0}, "on_each_pair's_order": {"agree": 0, "disagree": 0, "too_close_to_tell": 1}, "mean_difference": 0.0, "mean_absolute_difference_as_percent_of_the_mean_size": 0.0, "mean_absolute_difference_in_changes_between_members_as_percent_of_their_mean_size": null}}}, {"quantity": "shift of the named atom's line from the free molecule's, in eV", "methods_and_checks": ["Plane-wave PAW DFT in VASP 6.6.1, as the difference of total energies with and without a core hole, corrected on a surface for the hole's periodic images. Each functional takes the same structure, which r²SCAN+rVV10 in our DFT code relaxed, mostly from a learned potential's proposal. Each element's binding energies are tied to one measured line, so the functionals' agreement on their size shows little, and it's their changes between members that test them. The runs have a frozen core, and on our test molecules r²SCAN's 2p shifts of Al, Si, P and S were on average 6 to 7% larger than all-electron PySCF's, by up to 0.6 eV, and some metals' were off by as large a share or more. A small shift whose initial- and final-state parts nearly cancel can be off by a larger one. A member with unlike atoms of an element gives the sort that its note names. Unless the quantity names an element, that atom can be of another element from one member to the next, as the one that binds comes first. Outside metals each face has its own zero, its vacuum level, so a change of binding energy between faces includes that of their potentials, and spectra wouldn't show it as it stands. Members can differ in their site and coverage, and their own records have the known errors."], "members": [{"member": "Co(CO)3(NO)", "note": "2p3/2 of Co in C3CoNO4, bonded to N, 2 C and O, and to Ir of the surface; counted from free Co(CO)3(NO)'s Co bonded to N and 3 C; its sort is unchecked against measurements", "r²SCAN": -3.11, "RPBE": -3.17, "PBEsol": -3.0}, {"member": "CoCp(CO)2", "note": "2p3/2 of Co in C6H5CoO, bonded to 6 C, and to 2 Ir of the surface; counted from free CoCp(CO)2's Co bonded to 7 C; its sort is unchecked against measurements", "r²SCAN": -1.87, "RPBE": -2.0, "PBEsol": -1.82}], "agreement": {"margin": 0.1, "all methods": {"on_each_member's_sign": {"agree": 2, "disagree": 0}, "on_each_pair's_order": {"agree": 1, "disagree": 0}}, "RPBE against r²SCAN": {"on_each_member's_sign": {"agree": 2, "disagree": 0}, "on_each_pair's_order": {"agree": 1, "disagree": 0}, "mean_difference": -0.095, "mean_absolute_difference_as_percent_of_the_mean_size": 3.8, "mean_absolute_difference_in_changes_between_members_as_percent_of_their_mean_size": 5.6}, "PBEsol against r²SCAN": {"on_each_member's_sign": {"agree": 2, "disagree": 0}, "on_each_pair's_order": {"agree": 1, "disagree": 0}, "mean_difference": 0.08, "mean_absolute_difference_as_percent_of_the_mean_size": 3.2, "mean_absolute_difference_in_changes_between_members_as_percent_of_their_mean_size": 4.8}}}, {"quantity": "C 1s binding energy from the Fermi level, in eV", "methods_and_checks": ["Plane-wave PAW DFT in VASP 6.6.1, as the difference of total energies with and without a core hole, corrected on a surface for the hole's periodic images. Each functional takes the same structure, which r²SCAN+rVV10 in our DFT code relaxed, mostly from a learned potential's proposal. Each element's binding energies are tied to one measured line, so the functionals' agreement on their size shows little, and it's their changes between members that test them. The runs have a frozen core, and on our test molecules r²SCAN's 2p shifts of Al, Si, P and S were on average 6 to 7% larger than all-electron PySCF's, by up to 0.6 eV, and some metals' were off by as large a share or more. A small shift whose initial- and final-state parts nearly cancel can be off by a larger one. A member with unlike atoms of an element gives the sort that its note names. Unless the quantity names an element, that atom can be of another element from one member to the next, as the one that binds comes first. Outside metals each face has its own zero, its vacuum level, so a change of binding energy between faces includes that of their potentials, and spectra wouldn't show it as it stands. Members can differ in their site and coverage, and their own records have the known errors."], "members": [{"member": "Co(CO)3(NO)", "note": "1s of C in C3CoNO4, bonded to O, and to O and Ir of the surface; its sort is unchecked against measurements", "r²SCAN": 286.54, "RPBE": 286.44, "PBEsol": 286.61}, {"member": "CoCp(CO)2", "note": "1s of C in C6H5CoO, bonded to O and Co, and to 3 Ir of the surface; its sort is unchecked against measurements", "r²SCAN": 285.6, "RPBE": 285.59, "PBEsol": 285.79}], "agreement": {"margin": 0.1, "all methods": {"on_each_member's_sign": {"agree": 2, "disagree": 0}, "on_each_pair's_order": {"agree": 1, "disagree": 0}}, "RPBE against r²SCAN": {"on_each_member's_sign": {"agree": 2, "disagree": 0}, "on_each_pair's_order": {"agree": 1, "disagree": 0}, "mean_difference": -0.055, "mean_absolute_difference_as_percent_of_the_mean_size": 0.0, "mean_absolute_difference_in_changes_between_members_as_percent_of_their_mean_size": 9.6}, "PBEsol against r²SCAN": {"on_each_member's_sign": {"agree": 2, "disagree": 0}, "on_each_pair's_order": {"agree": 1, "disagree": 0}, "mean_difference": 0.13, "mean_absolute_difference_as_percent_of_the_mean_size": 0.0, "mean_absolute_difference_in_changes_between_members_as_percent_of_their_mean_size": 12.8}}}, {"quantity": "O 1s binding energy from the Fermi level, in eV", "methods_and_checks": ["Plane-wave PAW DFT in VASP 6.6.1, as the difference of total energies with and without a core hole, corrected on a surface for the hole's periodic images. Each functional takes the same structure, which r²SCAN+rVV10 in our DFT code relaxed, mostly from a learned potential's proposal. Each element's binding energies are tied to one measured line, so the functionals' agreement on their size shows little, and it's their changes between members that test them. The runs have a frozen core, and on our test molecules r²SCAN's 2p shifts of Al, Si, P and S were on average 6 to 7% larger than all-electron PySCF's, by up to 0.6 eV, and some metals' were off by as large a share or more. A small shift whose initial- and final-state parts nearly cancel can be off by a larger one. A member with unlike atoms of an element gives the sort that its note names. Unless the quantity names an element, that atom can be of another element from one member to the next, as the one that binds comes first. Outside metals each face has its own zero, its vacuum level, so a change of binding energy between faces includes that of their potentials, and spectra wouldn't show it as it stands. Members can differ in their site and coverage, and their own records have the known errors."], "members": [{"member": "Co(CO)3(NO)", "note": "1s of O in C3CoNO4, bonded to N; its sort is unchecked against measurements", "r²SCAN": 531.01, "RPBE": 531.04, "PBEsol": 531.18}, {"member": "CoCp(CO)2", "note": "1s of O in C6H5CoO, bonded to C, and to Ir of the surface; its sort is unchecked against measurements", "r²SCAN": 531.02, "RPBE": 531.04, "PBEsol": 531.18}], "agreement": {"margin": 0.1, "all methods": {"on_each_member's_sign": {"agree": 2, "disagree": 0}, "on_each_pair's_order": {"agree": 0, "disagree": 0, "too_close_to_tell": 1}}, "RPBE against r²SCAN": {"on_each_member's_sign": {"agree": 2, "disagree": 0}, "on_each_pair's_order": {"agree": 0, "disagree": 0, "too_close_to_tell": 1}, "mean_difference": 0.025, "mean_absolute_difference_as_percent_of_the_mean_size": 0.0, "mean_absolute_difference_in_changes_between_members_as_percent_of_their_mean_size": null}, "PBEsol against r²SCAN": {"on_each_member's_sign": {"agree": 2, "disagree": 0}, "on_each_pair's_order": {"agree": 0, "disagree": 0, "too_close_to_tell": 1}, "mean_difference": 0.165, "mean_absolute_difference_as_percent_of_the_mean_size": 0.0, "mean_absolute_difference_in_changes_between_members_as_percent_of_their_mean_size": null}}}, {"quantity": "shift from the substrate's own line, of a surface atom that the species has changed, in eV", "methods_and_checks": ["Plane-wave PAW DFT in VASP 6.6.1, as the difference of total energies with and without a core hole, corrected on a surface for the hole's periodic images. Each functional takes the same structure, which r²SCAN+rVV10 in our DFT code relaxed, mostly from a learned potential's proposal. Each element's binding energies are tied to one measured line, so the functionals' agreement on their size shows little, and it's their changes between members that test them. The runs have a frozen core, and on our test molecules r²SCAN's 2p shifts of Al, Si, P and S were on average 6 to 7% larger than all-electron PySCF's, by up to 0.6 eV, and some metals' were off by as large a share or more. A small shift whose initial- and final-state parts nearly cancel can be off by a larger one. A member with unlike atoms of an element gives the sort that its note names. Unless the quantity names an element, that atom can be of another element from one member to the next, as the one that binds comes first. Outside metals each face has its own zero, its vacuum level, so a change of binding energy between faces includes that of their potentials, and spectra wouldn't show it as it stands. Members can differ in their site and coverage, and their own records have the known errors."], "members": [{"member": "Co(CO)3(NO)", "note": "4f7/2 of surface Ir bonded to 9 Ir, and to N of the species; its sort is unchecked against measurements", "r²SCAN": -0.11, "RPBE": -0.11, "PBEsol": -0.11}, {"member": "CoCp(CO)2", "note": "4f7/2 of surface Ir bonded to O and 9 Ir, and to C of the species; its sort is unchecked against measurements", "r²SCAN": 0.14, "RPBE": 0.13, "PBEsol": 0.13}], "agreement": {"margin": 0.1, "all methods": {"on_each_member's_sign": {"agree": 2, "disagree": 0}, "on_each_pair's_order": {"agree": 1, "disagree": 0}}, "RPBE against r²SCAN": {"on_each_member's_sign": {"agree": 2, "disagree": 0}, "on_each_pair's_order": {"agree": 1, "disagree": 0}, "mean_difference": -0.005, "mean_absolute_difference_as_percent_of_the_mean_size": 4.0, "mean_absolute_difference_in_changes_between_members_as_percent_of_their_mean_size": 4.0}, "PBEsol against r²SCAN": {"on_each_member's_sign": {"agree": 2, "disagree": 0}, "on_each_pair's_order": {"agree": 1, "disagree": 0}, "mean_difference": -0.005, "mean_absolute_difference_as_percent_of_the_mean_size": 4.0, "mean_absolute_difference_in_changes_between_members_as_percent_of_their_mean_size": 4.0}}}]}